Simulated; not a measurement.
{"formula": "Sr5Bi3O12", "space_group": "P-1", "property": "orbital make-up of the electronic states", "method": {"name": "r²SCAN, with Löwdin's projections of the states", "program": "our DFT code", "known_error": "In our tests on 61 crystals, our DFT code and VASP agreed within 0.05 eV on a centre and 1 point on a share nine times in ten, but another choice of orbitals often changes a share by 10 to 60% of itself, and typically moves a centre by 0.1 eV, or by 0.3 for an early metal's d and 0.7 for a metal's p."}, "notes": ["Our DFT code projects the states on free atoms' orbitals, made orthogonal by Löwdin's method, and our own script averages over energy, so counts and shares are approximate.", "A shell's centre is the mean energy of the middle 80% of its filled states, over all its element's atoms, and its marks are the means around their 10% and 90% points. Its count includes its share of the bonds, so a formally empty shell has one too.", "What a shell has below the lowest energy that is counted, as in the 2s bands of N, O and F, is left out, so its count can be short.", "Energies are from the Fermi level, and states are counted down to −12 eV, or −17 for Bi 6s. A shell may have gaps between its marks, so its centre is a mean and needn't be a level. Weight in a distant band can pull a mark far out, and the centre too.", "Densities of states are of both spins, and are converged to about 5%, except beside narrow peaks and in dips. Those at the Fermi level are averaged over about 0.1 eV, so beside a steep edge they take in its tail.", "The rest of the states lies in shells that aren't named, such as most elements' outer s, or in no orbital, as between the atoms. Most metals' empty p shells aren't projected on, so their neighbours' counts and shares take in part of that weight.", "The empty d shell of Sr is projected on for the shares, and not for the counts.", "The d shell of Sr is wide enough to take in part of the neighbours' states, so its weight at the Fermi level can be too high.", "These states are calculated without spin–orbit coupling, which would split Bi 6p."], "caution": "The crystal's structure or ground state is in some doubt; see the notes after the results.", "values": {"filled_shells": {"Bi 6s": {"electrons_per_atom": 1.1, "centre_eV": -9.48, "lower_mark_eV": -11.0, "upper_mark_eV": -5.3}, "Bi 6p": {"electrons_per_atom": 1.2, "centre_eV": -4.6, "lower_mark_eV": -5.7, "upper_mark_eV": -3.3}, "O 2p": {"electrons_per_atom": 5.1, "centre_eV": -2.6, "lower_mark_eV": -4.9, "upper_mark_eV": -1.6}}, "states_at_the_fermi_level_per_eV_per_atom": 0.14, "mean_states_per_eV_per_atom_in_ranges_from_the_fermi_level": {"−1.5 to 0 eV": 0.16, "−0.3 to 0 eV": 0.15, "0 to 0.3 eV": 0.12, "0 to 1.5 eV": 0.054}, "shares_at_the_fermi_level_percent": {"O 2p": 67, "Bi 6s": 22, "Bi 6p": 3, "Sr 4d": 2, "the rest": 6}, "states_at_the_fermi_level_per_eV_per_atom_of_its_element": {"Sr 4d": 0.013, "Bi 6s": 0.21, "Bi 6p": 0.032, "O 2p": 0.16}}, "structure": {"cell": {"a": 5.95, "b": 6.119, "c": 8.489, "alpha": 89.67, "beta": 89.82, "gamma": 89.97}, "sites": [["Sr", "1a", 0, 0, 0], ["Sr", "2i", 0.0152, 0.5513, 0.7571], ["Sr", "2i", 0.4889, 0.0484, 0.7553], ["Bi", "1b", 0, 0, 0.5], ["Bi", "1e", 0.5, 0.5, 0], ["Bi", "1h", 0.5, 0.5, 0.5], ["O", "2i", 0.1048, 0.0425, 0.2724], ["O", "2i", 0.2087, 0.2822, 0.5628], ["O", "2i", 0.2125, 0.3252, 0.9543], ["O", "2i", 0.2863, 0.7896, 0.556], ["O", "2i", 0.33, 0.786, 0.9493], ["O", "2i", 0.3966, 0.5409, 0.2507]], "relaxed_in": "r²SCAN", "starting_structure": "a calculated one from the Materials Project"}, "ground_state": {"method": "r²SCAN", "program": "our DFT code", "energy_above_hull_meV_per_atom": 8, "magnetic_order": "none"}, "notes_on_the_results": {"notes": ["Within 1.5 eV of the Fermi level the density of states, per eV and atom and averaged over about 0.1 eV, is highest (1.03) at the lower end of that range. Unaveraged, it is under 0.002, as in a gap or a very light band, from about −1.12 to −0.42 eV.", "The remaining notes are on the crystal's structure and ground state.", "By the formula's charges, its Bi has a partly filled s shell, so in the real crystal those ions may split into two valences and open a gap. In our tests BaBiO₃, SrBiO₃ and BiO₂ were metals with one Bi site, but had gaps in lower forms with two."]}, "run_times": {"this_property": ["Our DFT code, r²SCAN single point with density of states, 2 runs (20 atoms, 180 k-points, 968-point k-mesh for the density of states): 94 s to 1.7 min each on 16 vCPUs (AMD EPYC).", "Of these, the runs added for the analysis of the shells (methods run: r²SCAN) used 28 vCPU-minutes.", "Of these, the runs added for the analysis of the Fermi level (methods run: r²SCAN) used 25 vCPU-minutes.", "A calculation may also rest on runs that weren't added for it."]}}